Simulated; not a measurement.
{"formula": "TiPd14Cu", "space_group": "P4/mmm", "property": "electric field gradients and quadrupole couplings", "method": {"name": "r²SCAN", "program": "our DFT code", "known_error": "In our tests on 74 crystals, 83 quadrupole couplings of various elements lay typically 10% from the measured ones, and within 25% four times in five, though small ones can be far off."}, "notes": ["The gradients are for atoms at rest. Vzz is the tensor's principal value of largest size. A coupling is the size of eQVzz/h, for the isotope's tabulated quadrupole moment Q (Stone, IAEA, INDC(NDS)-0833, 2021). A site's number counts its element's sites in the structure's order."], "caution": "Some of these results are doubtful; see the notes after them.", "values": {"sites": {"Ti": {"Vzz_1e21_V_per_m2": -0.98, "asymmetry": 0.0, "isotope": "49Ti", "quadrupole_coupling_size_MHz": 5.87, "highest_NQR_line_MHz": 1.26}, "Pd1": {"Vzz_1e21_V_per_m2": -2.18, "asymmetry": 0.0, "isotope": "105Pd", "quadrupole_coupling_size_MHz": 34.8, "highest_NQR_line_MHz": 10.4}, "Pd2": {"Vzz_1e21_V_per_m2": -3.17, "asymmetry": 0.0, "isotope": "105Pd", "quadrupole_coupling_size_MHz": 50.6, "highest_NQR_line_MHz": 15.2}, "Pd3": {"Vzz_1e21_V_per_m2": -0.99, "asymmetry": 0.82, "isotope": "105Pd", "quadrupole_coupling_size_MHz": 15.8, "highest_NQR_line_MHz": 4.31}, "Pd4": {"Vzz_1e21_V_per_m2": 6.05, "asymmetry": 0.06, "isotope": "105Pd", "quadrupole_coupling_size_MHz": 96.5, "highest_NQR_line_MHz": 28.9}, "Pd5": {"Vzz_1e21_V_per_m2": 3.61, "asymmetry": 0.07, "isotope": "105Pd", "quadrupole_coupling_size_MHz": 57.7, "highest_NQR_line_MHz": 17.3}, "Cu": {"Vzz_1e21_V_per_m2": 0.99, "asymmetry": 0.0, "Vzz_axis": "along c", "isotope": "63Cu", "quadrupole_coupling_size_MHz": 5.29, "highest_NQR_line_MHz": 2.65}}}, "structure": {"cell": {"a": 5.515, "c": 7.736}, "sites": [["Ti", "1a", 0, 0, 0], ["Pd", "1b", 0, 0, 0.5], ["Pd", "1d", 0.5, 0.5, 0.5], ["Pd", "2e", 0, 0.5, 0.5], ["Pd", "2f", 0, 0.5, 0], ["Pd", "8r", 0.2487, 0.2487, 0.2421], ["Cu", "1c", 0.5, 0.5, 0]], "relaxed_in": "r²SCAN", "starting_structure": "a calculated one from the Alexandria database"}, "ground_state": {"method": "r²SCAN", "program": "our DFT code", "energy_above_hull_meV_per_atom": 15, "magnetic_order": "none"}, "notes_on_the_results": {"notes": ["By Löwdin's projections, Cu's d orbitals hold 9.76 electrons, and dxy + dx²−y² − (dxz + dyz)/2 − dz² is +0.02, with z along the axis of Vzz. These counts move charge from anions to cations, so they compare only between sites with like neighbours, and to about 0.03 electron. A positive imbalance makes Vzz more positive, but uneven p orbitals, which aren't counted, often outweigh it.", "The gradient at Pd1, Pd2, Pd3, Pd4 and Pd5 is what is left of large parts that cancel. In our repeats of gradients over 0.3 × 10²¹ V/m² that passed our other checks, our DFT code's and VASP's sizes differed by over a quarter at 3 of 36 sites of Pd and 12 of 55 of Pt.", "At Ti, Pd1, Pd2, Pd3, Pd4 and Pd5, a coarser mesh of k-points may change the gradient by up to a quarter, or by 0.04 × 10²¹ V/m² where it is small.", "Where the asymmetry is near 1, Vzz's sign and axis say little."]}, "run_times": {"this_property": ["Our DFT code, r²SCAN single point with electric field gradients (16 atoms, 768 k-points): 35 s on 16 vCPUs (Intel Xeon).", "Our DFT code, r²SCAN single point with electric field gradients (16 atoms, 392 k-points): 62 s on 4 vCPUs (Intel Xeon).", "Our DFT code, r²SCAN single point (16 atoms, 864 k-points): 65 s on 16 vCPUs (Intel Xeon).", "Together these used 31 vCPU-minutes."]}}